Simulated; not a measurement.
{"formula": "YMgInSe3", "space_group": "Cmcm", "property": "Bader charges", "method": {"name": "r²SCAN+rVV10, with Bader's analysis of the density", "program": "our DFT code", "known_error": "In our tests on over 100 crystals, our DFT code's and VASP's mean charges of an element differed by 0.01 e in the median, and by about 0.3 e at most, in perchlorates, where our DFT code's match a calculation with all the electrons."}, "notes": ["Sites are numbered by element in the order of the structure's list, and are given only where an element's atoms differ by 0.05 e or more.", "A Bader charge is not an oxidation state: in a salt it's usually smaller, and in an alloy it also counts how the atoms share the space.", "Our own script averages the atoms' charges, and gives any maximum of the density on a bond between two like atoms of a non-metal or metalloid to those atoms.", "The remaining notes are on the crystal's structure and ground state.", "The gap in r²SCAN+rVV10 is typically 20 to 30% too narrow, by our tests."], "structure": {"cell": {"a": 4.174, "b": 14.069, "c": 11.097}, "sites": [["Y", "4a", 0, 0, 0], ["Mg", "4c", 0, 0.4522, 0.25], ["In", "4c", 0, 0.7398, 0.25], ["Se", "4c", 0, 0.063, 0.25], ["Se", "8f", 0, 0.3659, 0.0519]], "relaxed_in": "r²SCAN+rVV10", "starting_structure": "a calculated one from the Open Quantum Materials Database"}, "values": {"mean_charges_e": {"Y": 1.95, "Mg": 1.63, "In": 0.66, "Se": -1.41}, "charges_of_unlike_sites_e": {"Se1": -1.48, "Se2": -1.38}, "mean_basin_volumes_Å3": {"Y": 15.2, "Mg": 6.2, "In": 29.7, "Se": 37.3}}, "ground_state": {"method": "r²SCAN+rVV10", "program": "our DFT code", "energy_above_hull_meV_per_atom": 111, "magnetic_order": "none"}, "run_times": {"this_property": ["Our DFT code, r²SCAN+rVV10 single point with Bader charges (12 atoms, 144 k-points): 24 s on 4 vCPUs (AMD EPYC)."]}}